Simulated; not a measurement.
{"formula": "K2TlRhF6", "space_group": "Fm-3m", "property": "electric field gradients and quadrupole couplings", "method": {"name": "r²SCAN", "program": "dft", "known_error": "In our tests on 74 crystals, 83 quadrupole couplings of various elements lay typically 10% from the measured ones, and within 25% four times in five, though small ones can be far off."}, "notes": ["The gradients are for atoms at rest. Vzz is the tensor's principal value of largest size.", "Spin–orbit coupling is left out, which can move the gradients at and beside Tl. In our tests it moved some heavy elements' by next to nothing, and Bi's in Bi₂Se₃ by over half.", "The remaining notes are on the crystal's structure and ground state.", "In our tests on compounds of Rh, Ir, Pd, Pt or Au with oxygen or a halogen, the gap in r²SCAN was typically 30 to 50% narrower than HSE06's, which may itself be too wide.", "With spin–orbit coupling a gap in r²SCAN is usually too narrow, so it needn't be nearer the real one than the gap without."], "structure": {"cell": {"a": 9.032}, "sites": [["K", "8c", 0.25, 0.25, 0.25], ["Tl", "4a", 0, 0, 0], ["Rh", "4b", 0.5, 0.5, 0.5], ["F", "24e", 0.2806, 0, 0]], "relaxed_in": "r²SCAN", "starting_structure": "a calculated one from the Materials Project"}, "values": {"sites": {"K": {"Vzz_1e21_V_per_m2": 0.0}, "Tl": {"Vzz_1e21_V_per_m2": 0.0}, "Rh": {"Vzz_1e21_V_per_m2": 0.0}, "F": {"Vzz_1e21_V_per_m2": 13.5, "asymmetry": 0.0, "Vzz_axis": "along ⟨100⟩ (towards a neighbouring Rh)"}}}, "ground_state": {"method": "r²SCAN", "program": "dft", "energy_above_hull_meV_per_atom": 74, "magnetic_order": "none"}, "notes_on_the_results": {"notes": ["Among the atoms of F, Vzz lies along 3 different directions.", "By Löwdin's projections, F's p orbital along the axis of Vzz holds 1.73 electrons, and the two across it 1.96 each on average. These counts move charge from anions to cations, so they compare only between sites with like neighbours, and to about 0.03 electron. In our tests such counts followed large changes of a gradient, but not always those of about 10%."]}, "run_times": {"this_property": ["r²SCAN single point with electric field gradients (10 atoms, 6×6×6 k-mesh): 3 s on 4 vCPUs (AMD EPYC).", "r²SCAN single point (10 atoms, 6×6×6 k-mesh): 4 s on 4 vCPUs (AMD EPYC).", "Together these used 28 vCPU-seconds."]}}